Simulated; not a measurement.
{"formula": "Mg5SeS4", "space_group": "I4/mmm", "property": "point defect", "of": {"defect": "N on Se's site"}, "method": {"name": "HSE06 supercell at one k-point, with the atoms held where r²SCAN left them after a search in PBEsol, and corrected for its size", "program": "VASP 6.6.1, with our DFT code for the band gap and the permittivities, and pydefect 0.10.1 for the correction", "known_error": "Only two deep acceptors' levels were checked, which were 0.06 and 0.13 eV deeper than measured; it binds localised holes less deeply than our study in r²SCAN, by up to 2 eV in the widest gaps."}, "notes": ["Charges from +1 to −1 were calculated, in a supercell of 90 atoms whose images lie 11.2 Å apart. There, at one mean-value k-point, away from Γ, VASP relaxed eight defect structures with PBEsol, and then, with r²SCAN, the best at each charge that the defect held. A relaxation stops, often at its first step in the second functional, once it is predicted to gain under 4 meV more in the first or 8 meV in the second, and that gain is counted. One that runs out of steps may have up to 50 meV left. The size correction (after Kumagai and Oba) uses a static permittivity of 15.5 to 15.9 by axis.", "Only the nearest neighbours are listed, so longer bonds may be left out.", "The remaining notes are on the crystal's structure and ground state.", "The gap in r²SCAN is typically 20 to 30% too narrow, by our tests."], "caution": "Some of these results are doubtful; see the notes after them.", "structure": {"cell": {"a": 3.722, "c": 26.274}, "sites": [["Mg", "2a", 0, 0, 0], ["Mg", "4e", 0, 0, 0.2003], ["Mg", "4e", 0, 0, 0.3964], ["Se", "2b", 0, 0, 0.5], ["S", "4e", 0, 0, 0.1018], ["S", "4e", 0, 0, 0.2989]], "relaxed_in": "r²SCAN", "starting_structure": "a calculated one from the Alexandria database"}, "values": {"host_band_gap_eV": 3.51, "stable_charges": [0, -1], "further_charges_may_be_stable": true, "transition_levels": [{"charges": "0/-1", "above_valence_band_eV": null, "below_conduction_band_eV": null}]}, "ground_state": {"method": "r²SCAN", "program": "our DFT code", "energy_above_hull_meV_per_atom": 13, "magnetic_order": "none"}, "notes_on_the_results": {"notes": ["VASP then ran HSE06 on two of the defect's structures and on the perfect cell, with the atoms held. Those are the states that were stable in r²SCAN or might become so, and the hybrid hasn't tested any other charge. The valence-band top is the perfect cell's highest level, moved by r²SCAN's step from its k-point to the true top, and the gap of 3.5 eV is HSE06's by our DFT code.", "As the Fermi level rises through the gap, the defect's charge goes from 0 to −1. (0/−1) isn't settled: at a charge of 0, the study in r²SCAN, with self-interaction taken out, traps its hole, and the hybrid binds it less than that study does, and by under 0.6 eV if at all, on a structure from that study. It isn't known whether the defect can turn positive.", "Counting from the valence-band top, the study from r²SCAN's energies, in the same gap, has (0/−1) at 0.66 eV. That study's energy at a charge of 0 isn't plain r²SCAN's, whose self-interaction tends to spread a carrier. The trapped hole's energy is taken from its orbital, as calculated in the same structure without that carrier.", "At a charge of −1, it has 6 Mg at 2.21 to 2.29 Å, where Se had 6 Mg at 2.63 to 2.72 Å.", "With self-interaction taken out, the study in r²SCAN traps a hole 0.66 eV from the valence-band top, at a charge of 0. Methods can differ by half an eV or more on such a carrier, even on one structure.", "These further numbers aren't settled. A state at a charge of 0 isn't counted, since a carrier is bound less than in r²SCAN with its self-interaction taken out. If it is counted, then by HSE06's own states, at 0 and −1, (0/−1) lies 0.31 eV above the valence-band top. The energy of so spread a hole depends on the cell. At its one k-point, the perfect crystal's highest filled level lies 0.07 eV below the valence-band top, and the hole gains up to 0.08 eV by exchange with itself.", "No starting structure put a second hole into the first one's distortion, so a state with two may lie lower than any here, which would deepen its level or add one.", "HSE06 often makes so wide a gap too narrow, by a few tenths of an eV or, in the widest, by over 2 eV, so levels may lie further from one edge or both than is given, and one just inside the true gap may be missed."]}, "run_times": {"this_property": ["Our DFT code, r²SCAN single point (10 atoms, 49 k-points): 6 s on 4 vCPUs (AMD EPYC).", "Our DFT code, HSE06 single point with band energies (10 atoms, 25 k-points, bands at 4 k-points): 22 s on 16 vCPUs (AMD EPYC).", "Our DFT code, r²SCAN single point with band energies (10 atoms, 144 k-points, bands at 4 k-points): 6 s on 4 vCPUs (AMD EPYC).", "Our DFT code, r²SCAN DFPT Γ-point phonons, permittivity and Born charges with their ground state (10 atoms, 49 k-points, further k-points of its own for the field's response): 23 s on 16 vCPUs (Intel Xeon).", "pydefect, finite-size charge corrections, 17 runs: 2 to 6 s each on 4 vCPUs (AMD EPYC), summing to 51 s.", "Its runs, timed or not, include those on the perfect crystal, and the semilocal search for the defect's structures."]}}